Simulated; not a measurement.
{"formula": "BaNbO2N", "space_group": "P4mm", "property": "electric field gradients and quadrupole couplings", "method": {"name": "r²SCAN", "program": "dft", "known_error": "In our tests on 74 crystals, 83 quadrupole couplings of various elements lay typically 10% from the measured ones, and within 25% four times in five, though small ones can be far off."}, "notes": ["The gradients are for atoms at rest. Vzz is the tensor's principal value of largest size. A coupling is the size of eQVzz/h, for the isotope's tabulated quadrupole moment Q (Stone, IAEA, INDC(NDS)-0833, 2021).", "The remaining notes are on the crystal's structure and ground state.", "The gap in r²SCAN is typically 20 to 30% too narrow, by our tests."], "caution": "Some of these results are doubtful; see the notes after them.", "structure": {"cell": {"a": 4.051, "c": 4.468}, "sites": [["Ba", "1a", 0, 0, 0], ["Nb", "1b", 0.5, 0.5, 0.4876], ["O", "2c", 0.5, 0, 0.5597], ["N", "1b", 0.5, 0.5, 0.0855]], "relaxed_in": "r²SCAN", "starting_structure": "a calculated one from the Open Quantum Materials Database"}, "values": {"sites": {"Ba": {"Vzz_1e21_V_per_m2": 6.42, "asymmetry": 0.0, "isotope": "137Ba", "quadrupole_coupling_size_MHz": 36.6, "highest_NQR_line_MHz": 18.3}, "Nb": {"Vzz_1e21_V_per_m2": 1.49, "asymmetry": 0.0, "Vzz_axis": "along c (towards a neighbouring N)", "isotope": "93Nb", "quadrupole_coupling_size_MHz": 11.5, "highest_NQR_line_MHz": 1.92}, "O": {"Vzz_1e21_V_per_m2": 2.68, "asymmetry": 0.92, "isotope": "17O", "quadrupole_coupling_size_MHz": 1.66, "highest_NQR_line_MHz": 0.444}, "N": {"Vzz_1e21_V_per_m2": -3.33, "asymmetry": 0.0, "isotope": "14N", "quadrupole_coupling_size_MHz": 1.65, "highest_NQR_line_MHz": 1.23}}}, "ground_state": {"method": "r²SCAN", "program": "dft", "energy_above_hull_meV_per_atom": 25, "magnetic_order": "none"}, "notes_on_the_results": {"notes": ["By Löwdin's projections, Nb's d orbitals hold 3.27 electrons, and dxy + dx²−y² − (dxz + dyz)/2 − dz² is −0.44, with z along the axis of Vzz. These counts move charge from anions to cations, so they compare only between sites with like neighbours, and to about 0.03 electron. A positive imbalance makes Vzz more positive, but uneven p orbitals, which aren't counted, often outweigh it.", "Where the asymmetry is near 1, Vzz's sign and axis say little.", "The remaining notes are on the crystal's structure and ground state.", "The crystal lies 25 meV per atom above another structure of this formula, one from our own calculations in space group Pmc2_1."]}, "run_times": {"this_property": ["r²SCAN single point with electric field gradients (5 atoms, 490 k-points): 7 s on 4 vCPUs (AMD EPYC).", "r²SCAN single point (5 atoms, 490 k-points): 8 s on 4 vCPUs (AMD EPYC).", "Together these used 60 vCPU-seconds."]}}